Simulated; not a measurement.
{"formula": "BaMnPuO6", "space_group": "P-31c", "property": "effective masses", "method": {"name": "r²SCAN without spin–orbit coupling or phonons, as the bare bands' conductivity masses, averaged over each edge's carriers at 300 K", "program": "The DFT code and BoltzTraP2 26.3.1"}, "notes": ["A carrier's mass is the harmonic mean over directions.", "The distance to the next band is the least at one k-point, among the states within 0.1 eV of the edge.", "The masses are averaged over magnetic domains.", "A density-of-states mass is that of one band with both spins which would hold as many carriers.", "The moments are held in their order, which a real crystal may have lost at 300 K. Another order, even of nearly the same energy, can halve or double a heavy mass.", "Values are capped at 50 mₑ. A heavier mass is only rough, and the interpolation's noise can make it far too light.", "In reality an actinide's 5f bands are much changed by spin–orbit coupling and by correlation, which are left out, so the figures for any edge that is made of them are only a rough guide.", "Coordinates of k are in the reciprocal axes of the conventional cell.", "The remaining notes are on the crystal's structure and ground state.", "A partly filled 5f shell has several states in r²SCAN, and a calculation can end in one that is up to 0.1 eV per atom above the lowest, with another gap and another ranking of the magnetic orders.", "r²SCAN puts the filled 5f levels of plutonium too high and the empty ones too low, so the real gap may be much wider than r²SCAN's, as it was by 1.5 to 2 eV in our tests of three dioxides.", "r²SCAN can choose the wrong magnetic order, or give one to a crystal that really has none."], "caution": "Some of these results are doubtful; see the notes after them.", "structure": {"cell": {"a": 5.296, "c": 11.513}, "sites": [["Ba", "2b", 0, 0, 0], ["Mn", "2c", "1/3", "2/3", 0.25], ["Pu", "2d", "2/3", "1/3", 0.25], ["O", "12i", 0.0217, 0.3877, 0.1561]], "relaxed_in": "r²SCAN", "starting_structure": "a calculated one from the Alexandria database"}, "values": {"electron_mass_mₑ": 19, "electron_masses_by_direction_mₑ": {"in the ab plane": 15, "along c": 42}, "electron_density_of_states_mass_mₑ": 13, "effective_density_of_conduction_states_at_300_K_per_cm3": 1.1e+21, "conduction_bottom_at": "M", "distance_to_the_next_conduction_band_of_its_spin_eV": 0.0, "distance_to_the_conduction_bottom_of_the_other_spin_eV": 0.63, "hole_mass_mₑ": 13, "hole_masses_by_direction_mₑ": {"in the ab plane": 9.2, "along c": "over 50"}, "hole_density_of_states_mass_mₑ": 12, "effective_density_of_valence_states_at_300_K_per_cm3": 1e+21, "valence_top_at": "near k = (0.6, −0.3, 0.1)", "distance_to_the_next_valence_band_of_its_spin_eV": 0.0, "distance_to_the_valence_top_of_the_other_spin_eV": 0.85}, "ground_state": {"method": "r²SCAN", "program": "dft", "energy_above_hull_meV_per_atom": 72, "magnetic_order": "ferromagnetic", "kind_of_order_is_decided_in_this_method": false}, "notes_on_the_results": {"notes": ["Holes, whose edge lies at a point near k = (0.6, −0.3, 0.1): 9.24 mₑ in the ab plane and 110 along c, with a harmonic mean of 13.3. Their density-of-states mass, that of one band with both spins which would hold as many carriers as all their valleys do, is 12.0 mₑ. At the edge's own wavevector, the next band of its spin lies 0.02 eV lower. Among the states within 0.1 eV of the edge, that vertical distance falls to zero. The other spin's edge lies about 0.85 eV lower.", "HSE06 puts the valence top at M, so the holes' masses may differ from these.", "The gap of these bands, 0.91 eV, is well under HSE06's, 2.62, so their edges may be other states than the real ones, or have other shapes.", "The remaining notes are on the crystal's structure and ground state.", "The ground state's moments on plutonium are the spins alone, without the orbital moments that spin–orbit coupling brings. The real moments on plutonium, and their order, may be quite different, or they may vanish.", "The magnetic order is undecided, since the lowest states are too close to rank with confidence.", "A distortion to a lower symmetry strains the crystal by up to 0.4% and shifts atoms by up to 0.06 Å, which is averaged out in the structure that is given."], "on_the_method": {"known_error": "We have no test on magnets or on bands as narrow as its electrons' and holes', whose masses depend strongly on the functional, and whose real carriers often hop as small polarons."}}, "run_times": {"this_property": ["r²SCAN single point with band energies, 6 runs (18 atoms, 147 k-points, spin-polarised): from 51 s (bands at 32 k-points) to 1.9 min (bands at 287 k-points) on 16 vCPUs (Intel Xeon), summing to 8.1 min.", "BoltzTraP2, band interpolation and Boltzmann transport (18 atoms, 7 bands, 340 irreducible k-points): 9 s on 4 vCPUs (AMD EPYC).", "Together these used 2.2 vCPU-hours."]}}